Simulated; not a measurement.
{"formula": "Ir5AuZn6", "space_group": "Immm", "property": "plasma frequency and Fermi velocity", "method": {"name": "r²SCAN", "program": "The DFT code and BoltzTraP2 26.3.1", "known_error": "In our tests on 28 metals, its plasma frequencies missed the measured ones by 13% in the median and were mostly too high, most of all in the magnets Fe and FeSn, at 1.7 and 2.6 times the measured."}, "notes": ["BoltzTraP2 interpolated the bands from 1455 irreducible k-points. The sums over the Fermi surface are at 300 K, without spin–orbit coupling. The plasma frequency is Drude's, unscreened. All electrons are taken to have one mean free path λ, which isn't calculated. Correlations that make electrons heavier are left out."], "values": {"plasma_frequency_eV": 5.5, "rms_fermi_velocity_1e5_m_per_s": 6.93, "resistivity_times_mean_free_path_1e-16_ohm_m2": 12.1, "lowest_plasma_frequency_eV": 5.02, "highest_plasma_frequency_eV": 5.93, "resistivity_times_mean_free_path_along_best_axis_1e-16_ohm_m2": 11.0, "resistivity_times_mean_free_path_along_worst_axis_1e-16_ohm_m2": 14.3}, "structure": {"cell": {"a": 4.255, "b": 6.088, "c": 12.763}, "sites": [["Ir", "2a", 0, 0, 0], ["Ir", "4i", 0, 0, 0.3371], ["Ir", "4j", 0.5, 0, 0.1673], ["Au", "2d", 0.5, 0, 0.5], ["Zn", "4h", 0, 0.2605, 0.5], ["Zn", "8l", 0, 0.2445, 0.17]], "relaxed_in": "r²SCAN", "starting_structure": "a calculated one from the Alexandria database"}, "ground_state": {"method": "r²SCAN", "program": "dft", "energy_above_hull_meV_per_atom": 37, "magnetic_order": "none"}, "notes_on_the_results": {"notes": ["The plasma frequency is 5.93 eV along a, 5.51 along b and 5.02 along c, with a root mean square of 5.50. On their own k-mesh, these sums have 0.33 states per eV and atom at the Fermi level.", "The resistivity times λ is 11.0 × 10⁻¹⁶ Ω m² along a, 11.5 along b and 14.3 along c, with a harmonic mean of 12.1.", "The remaining notes are on the crystal's structure and ground state.", "Spin–orbit coupling takes the ground state's density of states at the Fermi level from 0.34 to 0.42 per eV per atom."]}, "run_times": {"this_property": ["r²SCAN single point with band energies, 8 runs (12 atoms, 243 k-points): from 11 s (bands at 93 k-points) to 45 s (bands at 728 k-points) on 16 vCPUs (Intel Xeon), summing to 3.4 min.", "BoltzTraP2, band interpolation and Boltzmann transport, 4 runs (12 atoms, 8 bands): from 8 s (210 irreducible k-points) to 15 s (1,455 irreducible k-points) on 4 vCPUs (AMD EPYC), summing to 43 s.", "Together these used 58 vCPU-minutes."]}}